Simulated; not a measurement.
{"formula": "Sr2ZrIrO6", "space_group": "Fm-3m", "property": "plasma frequency and Fermi velocity", "method": {"name": "r²SCAN", "program": "The DFT code and BoltzTraP2 26.3.1", "known_error": "In our tests on 28 metals, its plasma frequencies missed the measured ones by 13% in the median and were mostly too high, most of all in the magnets Fe and FeSn, at 1.7 and 2.6 times the measured."}, "notes": ["BoltzTraP2 interpolated the bands from 145 irreducible k-points. The sums over the Fermi surface are at 300 K, without spin–orbit coupling. The plasma frequency is Drude's, unscreened. All electrons are taken to have one mean free path λ, which isn't calculated. Correlations that make electrons heavier are left out.", "These are the figures of the magnetic order that is given, and can change much with that order.", "The remaining notes are on the crystal's structure and ground state.", "Without a U, r²SCAN can turn an insulating oxide or halide with moments into a metal.", "The magnetic orders were compared without spin–orbit coupling, which is strong on Ir, and can change which is lowest.", "r²SCAN can give a metal moments that are too large, or that the real one lacks, and can choose the wrong order."], "caution": "The crystal's structure or ground state is in some doubt; see the notes after the results.", "values": {"plasma_frequency_eV": 2.2, "rms_fermi_velocity_1e5_m_per_s": 2.92, "resistivity_times_mean_free_path_1e-16_ohm_m2": 30.9, "spin_polarisation_of_current_percent": -100}, "structure": {"cell": {"a": 8.074}, "sites": [["Sr", "8c", 0.25, 0.25, 0.25], ["Zr", "4a", 0, 0, 0], ["Ir", "4b", 0.5, 0.5, 0.5], ["O", "24e", 0.2547, 0, 0]], "relaxed_in": "r²SCAN", "starting_structure": "a calculated one from the Alexandria database"}, "ground_state": {"method": "r²SCAN", "program": "dft", "energy_above_hull_meV_per_atom": 10, "magnetic_order": "ferromagnetic"}, "notes_on_the_results": {"notes": ["The mean plasma frequency is 0.03 eV for the majority spin and 2.20 eV for the minority spin, which add in squares. In these sums the two spins have 0.00 and 0.28 states per eV and atom. With one relaxation time, the current's spin polarisation is 100%, in favour of the minority spin.", "The remaining notes are on the crystal's structure and ground state.", "The crystal lies 10 meV per atom above another structure of this formula, one built by analogy with a form of Sr₂LuIrO₆, in space group P2_1/c.", "The Ir ions lie on a symmetry axis and, by a rough count from the net moment, may have their d level partly filled. Uniform strains that split it led to no clearly lower state, but no run started from a Jahn–Teller distortion that alternates from ion to ion. So r²SCAN could have missed a gap that needs such a distortion, or an order of the orbitals or charges.", "Spin–orbit coupling takes the ground state's largest spin moment from 0.46 to 0.13 μB."]}, "run_times": {"this_property": ["r²SCAN single point with band energies, 5 runs (10 atoms, 1,024 k-points, spin-polarised): from 11 s (bands at 72 k-points) to 34 s (bands at 320 k-points) on 16 vCPUs (Intel Xeon), summing to 94 s.", "BoltzTraP2, band interpolation and Boltzmann transport, 3 runs (10 atoms, 5 bands): from 4 s (29 irreducible k-points) to 5 s (145 irreducible k-points) on 4 vCPUs (AMD EPYC), summing to 13 s.", "Together these used 26 vCPU-minutes."]}}